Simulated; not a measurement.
{"formula": "Mg2VSbO6", "space_group": "R3", "property": "electric field gradients and quadrupole couplings", "method": {"name": "r²SCAN", "program": "dft", "known_error": "In our tests on 74 crystals, none a known magnet or with a U, 83 quadrupole couplings lay typically 10% from the measured ones, but small ones can be far off, and in four salts with nearly degenerate d orbitals Fe's Mössbauer splittings were mostly 1.6 to 3 times too large."}, "notes": ["The gradients are for atoms at rest. Vzz is the tensor's principal value of largest size. A coupling is the size of eQVzz/h, for the isotope's tabulated quadrupole moment Q (Stone, IAEA, INDC(NDS)-0833, 2021). A site's number counts its element's sites in the structure's order.", "Spin–orbit coupling is left out, which can move the gradients at and beside Sb. In our tests it moved some heavy elements' by next to nothing, and Bi's in Bi₂Se₃ by over half.", "The gradients are those of the magnetic state, whose order, uneven filling of the orbitals or slight distortion can give a site a gradient or an asymmetry that the structure's symmetry forbids. Where it makes a site's atoms differ, the largest is given. An NQR line leaves out the hyperfine field of that order, which would split it.", "The remaining notes are on the crystal's structure and ground state.", "r²SCAN can choose the wrong magnetic order, or give one to a crystal that really has none."], "caution": "The crystal's structure or ground state is in some doubt; see the notes after the results.", "values": {"sites": {"Mg1": {"Vzz_1e21_V_per_m2": 1.1, "asymmetry": 0.0, "isotope": "25Mg", "quadrupole_coupling_size_MHz": 5.27, "highest_NQR_line_MHz": 1.58}, "Mg2": {"Vzz_1e21_V_per_m2": 0.91, "asymmetry": 0.0, "isotope": "25Mg", "quadrupole_coupling_size_MHz": 4.39, "highest_NQR_line_MHz": 1.32}, "V": {"Vzz_1e21_V_per_m2": 8.17, "asymmetry": 0.03, "isotope": "51V", "quadrupole_coupling_size_MHz": 10.3, "highest_NQR_line_MHz": 2.2}, "Sb": {"Vzz_1e21_V_per_m2": 0.28, "asymmetry": 0.08, "Vzz_axis": "along c", "isotope": "121Sb", "quadrupole_coupling_size_MHz": 3.73, "highest_NQR_line_MHz": 1.12}, "O1": {"Vzz_1e21_V_per_m2": 9.1, "asymmetry": 0.2, "isotope": "17O", "quadrupole_coupling_size_MHz": 5.63, "highest_NQR_line_MHz": 1.68}, "O2": {"Vzz_1e21_V_per_m2": 7.65, "asymmetry": 0.16, "isotope": "17O", "quadrupole_coupling_size_MHz": 4.73, "highest_NQR_line_MHz": 1.41}}}, "structure": {"cell": {"a": 5.144, "c": 13.796}, "sites": [["Mg", "3a", 0, 0, 0], ["Mg", "3a", 0, 0, 0.4993], ["V", "3a", 0, 0, 0.209], ["Sb", "3a", 0, 0, 0.7066], ["O", "9b", 0.0401, 0.3523, 0.7761], ["O", "9b", 0.0418, 0.6838, 0.278]], "relaxed_in": "r²SCAN", "starting_structure": "a calculated one from the Alexandria database"}, "ground_state": {"method": "r²SCAN", "program": "dft", "energy_above_hull_meV_per_atom": 85, "magnetic_order": "antiferromagnetic"}, "notes_on_the_results": {"notes": ["By Löwdin's projections, Sb's p orbital along the axis of Vzz holds 0.62 electrons, and the two across it 0.61 each on average. These counts move charge from anions to cations, so they compare only between sites with like neighbours, and to about 0.03 electron. In our tests an imbalance of under 0.2 electron followed the gradient poorly.", "The remaining notes are on the crystal's structure and ground state.", "Without a U, the gap in r²SCAN of a compound with moments on an open d shell can be several times too narrow."]}, "run_times": {"this_property": ["r²SCAN single point with electric field gradients (20 atoms, 216 k-points, spin-polarised): 47 s on 16 vCPUs (AMD EPYC).", "r²SCAN single point (20 atoms, 216 k-points, spin-polarised): 66 s on 16 vCPUs (AMD EPYC).", "Together these used 30 vCPU-minutes."]}}